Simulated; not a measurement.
{"formula": "Rb2LiDyBr6", "space_group": "Fm-3m", "property": "infrared spectrum", "method": {"name": "r²SCAN+rVV10, from the harmonic vibrations at Γ and the Born charges, with the response to a field in r²SCAN", "program": "our DFT code", "known_error": "In our tests of r²SCAN on 200 measured infrared and Raman lines of 41 crystals, half of the frequencies were within 1.6% and nine in ten within 7%, soft ones worst, but no intensity was compared with a measurement; none of those tests used our PAW files with 4f in the core."}, "notes": ["By symmetry, the optical modes are A1g + Eg + 2T2g, seen in Raman spectra alone; 4T1u, seen in infrared spectra alone; and T1g + T2u, seen in neither.", "Only a few kinds of bond are examined in naming a mode's motion, so it may also stretch others.", "The lines are at their harmonic, transverse frequencies, and a negative one is imaginary. Stability away from Γ wasn't calculated. Intensities are areas, averaged over directions and for a mole of the formula as it's written. A relative one has the largest as 100, and is null where symmetry forbids the line. Only the main shares of the kinetic energy are given.", "The remaining notes are on the crystal's structure and ground state.", "Dy is calculated as trivalent, with its 4f electrons held in the core, so their moment and levels are left out. Its PAW file is pslibrary's, regenerated with an added f projector that was set by agreement with VASP.", "The gap in r²SCAN+rVV10 is usually too narrow, but the 4f levels that are left out, above all Pr's and Tb's, can really lie inside a wide gap, and make the real one narrower still."], "caution": "Some of these results are doubtful; see the notes after them.", "structure": {"cell": {"a": 10.848}, "sites": [["Rb", "8c", 0.25, 0.25, 0.25], ["Li", "4a", 0, 0, 0], ["Dy", "4b", 0.5, 0.5, 0.5], ["Br", "24e", 0.246, 0, 0]], "relaxed_in": "r²SCAN+rVV10", "starting_structure": "a measured one from the Crystallography Open Database"}, "values": {"infrared_active_lines": 4, "strongest_line_cm-1": null, "as_calculated_for_the_unstable_structure": {"strongest_line_cm-1": 180, "its_intensity_km_per_mol": 639, "total_intensity_km_per_mol": 1660, "highest_polar_longitudinal_frequency_cm-1": 269, "lines": [{"frequency_cm-1": -30, "symmetry": "T1g", "relative_intensity": null, "raman_active": false, "kinetic_energy": "Br 100%"}, {"frequency_cm-1": 42, "symmetry": "T1u", "relative_intensity": 26, "raman_active": false, "kinetic_energy": "Rb 79%, Br 17%"}, {"frequency_cm-1": 42, "symmetry": "T2g", "relative_intensity": null, "raman_active": true, "kinetic_energy": "Rb 100%"}, {"frequency_cm-1": 51, "symmetry": "T2u", "relative_intensity": null, "raman_active": false, "kinetic_energy": "Br 100%"}, {"frequency_cm-1": 77, "symmetry": "T1u", "relative_intensity": 34, "raman_active": false, "kinetic_energy": "Br 59%, Dy 38%"}, {"frequency_cm-1": 87, "symmetry": "T2g", "relative_intensity": null, "raman_active": true, "kinetic_energy": "Br 100%"}, {"frequency_cm-1": 146, "symmetry": "Eg", "relative_intensity": null, "raman_active": true, "kinetic_energy": "Br 100%", "motion": "stretches Dy–Br"}, {"frequency_cm-1": 180, "symmetry": "T1u", "relative_intensity": 100, "raman_active": false, "kinetic_energy": "Br 66%, Dy 33%", "motion": "stretches Dy–Br"}, {"frequency_cm-1": 192, "symmetry": "A1g", "relative_intensity": null, "raman_active": true, "kinetic_energy": "Br 100%", "motion": "stretches Dy–Br"}, {"frequency_cm-1": 234, "symmetry": "T1u", "relative_intensity": 99, "raman_active": false, "kinetic_energy": "Li 95%", "motion": "stretches Li–Br"}]}}, "ground_state": {"method": "r²SCAN+rVV10", "program": "our DFT code", "energy_above_hull_meV_per_atom": 11, "magnetic_order_without_4f_moments": "none"}, "notes_on_the_results": {"notes": ["The second strongest line, at 234 cm⁻¹, is 99% as strong as the strongest, so a small error could make them change places. No line or strength counts as a value, since the structure is unstable.", "The Born charges, as means over directions and each element's atoms, are 1.28 for Rb, 1.45 for Li, 3.59 for Dy and −1.27 for Br. A line's dipole needn't follow from the mean Born charges, since their principal values run from −2.12 to −0.84 for Br. A flat surface's strongest phonon polariton, at which the permittivity is −1, lies at 259 cm⁻¹, and most of its motion is that of lines of higher frequency than the one at 180 cm⁻¹.", "An imaginary frequency means that in r²SCAN+rVV10 the crystal would distort along that vibration. Moving the atoms along the vibration at 30i cm⁻¹ would lower the space group to I4/m, R-3 or C2/m, or further, depending on how its components are combined.", "The remaining notes are on the crystal's structure and ground state.", "The crystal's relaxation began in space group I4/mmm with 10 atoms in the primitive cell, and ended within 0.03 Å of the higher symmetry of space group Fm-3m."]}, "run_times": {"this_property": ["Our DFT code, r²SCAN+rVV10 finite-difference Γ-point phonons with their ground state (10 atoms, 3×3×3 k-mesh): 9.6 min on 16 vCPUs (AMD EPYC).", "Our DFT code, r²SCAN DFPT permittivity and Born charges with their ground state (10 atoms, 3×3×3 k-mesh, 4×4×4 k-mesh for the field's response in a reduced basis, 8×8×8 k-mesh for the sum of the electric susceptibility): 65 s on 4 vCPUs (AMD EPYC).", "Together these used 2.6 vCPU-hours."]}}